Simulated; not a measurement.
{"formula": "Mg3HgSe4", "space_group": "Pmn2_1", "property": "self-trapping of a carrier as a small polaron", "of": {"carrier": "electron"}, "method": {"name": "r²SCAN+rVV10 supercell at one k-point, searched from several distortions in PBEsol, with the carrier's self-interaction avoided by taking its energy from an orbital of the distorted, neutral cell and its forces from a run with a twentieth of it, and corrected for the cell's size", "program": "VASP 6.6.1, with our DFT code for the permittivities, and pydefect 0.10.1 for the correction", "known_error": "In 34 cases in oxides and halides, of which only three were free holes, it agreed with measurement on whether a carrier traps itself."}, "notes": ["The supercell has 48 atoms, and its images lie 10.1 Å apart. In that cell, at one mean-value k-point, away from Γ, VASP relaxed one starting distortion with PBEsol, and then with r²SCAN+rVV10 the lowest that stayed localised. In r²SCAN+rVV10, at that k-point, the undistorted cell's lowest empty orbital is 49% on Hg and 46% on Se, counting only what lies within spheres about the atoms, which would miss much of it if it is s-like. The electron's level is the energy of the lowest empty orbital of the distorted, neutral cell.", "A starting distortion around a single atom was calculated for Hg, and for no other element.", "The values leave out spin–orbit coupling.", "The remaining notes are on the crystal's structure and ground state.", "The gap in r²SCAN+rVV10 is typically 20 to 30% too narrow, by our tests."], "structure": {"cell": {"a": 8.466, "b": 7.33, "c": 6.896}, "sites": [["Mg", "2a", 0, 0.1674, 0], ["Mg", "4b", 0.2496, 0.3337, 0.4996], ["Hg", "2a", 0, 0.833, 0.5028], ["Se", "2a", 0, 0.1767, 0.372], ["Se", "2a", 0, 0.8342, 0.8905], ["Se", "4b", 0.2425, 0.3378, 0.8718]], "relaxed_in": "r²SCAN+rVV10", "starting_structure": "a calculated one from the Alexandria database"}, "values": {"trapping_energy_eV": 0.0}, "ground_state": {"method": "r²SCAN+rVV10", "program": "our DFT code", "energy_above_hull_meV_per_atom": 30, "magnetic_order": "none"}, "notes_on_the_results": {"notes": ["A localised electron is only metastable, and costs 0.42 eV more than a free one at the conduction-band bottom. So the trapping energy is given as 0. Its level lies 0.18 eV below that edge, and the distortion costs 0.60 eV.", "42% of its orbital is on one Hg, with 47% in all on four Se nearby. The Hg's 4 bonds to Se, of 2.68 Å, lengthen by 0.19 Å.", "These energies already include pydefect's correction for the cell's small size, mostly for the ions' polarisation beyond it. It lowers the electron's energy by 0.13 eV and deepens its level by 0.26 eV, but those parts depend on the supercell, and only the totals belong to the crystal. The correction uses a high-frequency permittivity of 5.1 to 5.2 by axis, and a static permittivity of 8.5 to 9.2 by axis."]}, "run_times": {"this_property": ["Our DFT code, r²SCAN single point, 2 runs (16 atoms): 12 s (24 k-points) and 42 s (96 k-points) on 4 vCPUs (AMD EPYC).", "Our DFT code, r²SCAN single point with band energies (16 atoms, 24 k-points, bands at 54 k-points): 20 s on 16 vCPUs (AMD EPYC).", "Our DFT code, r²SCAN single point with band energies (16 atoms, 24 k-points, bands at 9 k-points): 24 s on 4 vCPUs (AMD EPYC).", "Our DFT code, r²SCAN DFPT Γ-point phonons, permittivity and Born charges with their ground state (16 atoms, 36 k-points, further k-points of its own for the field's response): 2.1 min on 16 vCPUs (AMD EPYC).", "pydefect, finite-size charge corrections, 2 runs: 3 to 4 s each on 4 vCPUs (AMD EPYC)."]}}